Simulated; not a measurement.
{"material": "amorphous SiO₂/largely crystalline HfO₂ with an oxide layer of 75% Mg and 25% B", "family": "dipole layers between amorphous silica and largely crystalline hafnia", "design": {"dopant": "Mg", "codopant": "B", "share": 25}, "added_cations_1e14_per_cm2": {"B": 1.81, "Mg": 5.44}, "method": "Learned potentials made this structure. NEP89 quenched the two films, and PET-MAD relaxed them, and then, with every mass set to 25 u, melted the middle of the stack at 5000 K, held it at 3200 K for 4.5 ps, cooled it to 1400 K in 9 ps and then to 100 K, and relaxed it. r²SCAN at 500 eV (PAW, Γ point, dipole correction) then relaxed it for up to 12 steps, towards 0.12 eV/Å. Atoms tagged 0 stayed where the potentials put them, and those tagged 2 moved as one body. The undoped stacks' and crystalline oxides' values were calculated beforehand in the DFT code, with the same PAW files. A threshold shift is the vacuum step of a blank, which is the same stack with a layer of HfO₂, less this stack's.", "check_against_measurements": "This method missed its check: for six elements, differences between mean shifts were 0.32 V off, where 0.25 was allowed and predicting no change gives 0.44. That supports a large change's direction, and not its size. The other quantities are unchecked.", "limits": "There is no silicon channel, gate metal or fixed charge, and the layer was put at the interface by hand. The potentials have no explicit long-range electrostatics. PET-MAD's energies favour large dipoles more than r²SCAN's do, so it probably exaggerates differences between layers. The slab's free faces can set its gap. The melt's height is fixed by an assumed volume for each oxide, which the added thickness mostly repeats.", "note": "This is one small glass. Its step scatters from glass to glass by 0.6 to 1.2 V, depending on the layer, so only the mean of many is a prediction. A state's shares are as the DFT code divides it among the atoms, and another division would give other shares.", "zero_of_the_shifts": "The blank only adds HfO₂ to HfO₂, which should shift nothing, yet its vacuum step lies 0.26 ± 0.05 V from that of the stack with no layer, for an unknown cause. So the zero of these shifts is unsure by about that much, and those from the blank were mostly more negative than the measured ones. This layer's mean shift is negative from the blank and positive from the stack with no layer, so the calculation doesn't show which way it moves a threshold.", "threshold_shift_of_all_cells_V": {"mean": -0.248, "standard_error": 0.075, "cells": 127, "mean_from_the_stack_with_no_layer": 0.017}, "r2SCAN": {"vacuum_step_hafnia_less_silica_eV": -1.759, "slab_gap_eV": 4.046, "highest_filled_state_shares": {"O": 0.95, "Si": 0.04, "Hf": 0.0, "Mg": 0.02, "B": 0.0}, "lowest_empty_state_shares": {"O": 0.43, "Si": 0.0, "Hf": 0.56, "Mg": 0.01, "B": 0.0}, "threshold_shift_V": 0.137, "largest_force_left_eV_per_angstrom": 0.087, "dopants": {"B": {"effective_coordination_number": 2.99, "oxygen_bond_angstrom": 1.372, "share_of_its_oxygens_on_Si": 0.5, "share_of_its_oxygens_on_Hf": 0.17}, "Mg": {"effective_coordination_number": 4.14, "oxygen_bond_angstrom": 1.994, "share_of_its_oxygens_on_Si": 0.23, "share_of_its_oxygens_on_Hf": 0.68}}, "Si_O_Si_bridges": 42, "oxygens_on_one_Si": 12, "O_O_bonds": 0}, "structure_from_the_learned_potentials": {"cell_angstrom": [10.5, 10.5, 28.0], "elements": "O Si O Si O O O Si Si Si Si O O O O O O O Si O O O O O O O O Si Si O O O Si Si Si Si O O O O O Si O Si Si O O Si O O O Si Si Si O O Si O O O O O O O O O O Si Si O O Si O O O O Hf O Hf O Hf O O O O O O O Hf O O O O Hf O Hf Hf Hf Hf Hf O O O O O O O O Hf Hf O O O O O O O O Hf Hf O O Hf O Hf O O Hf O Hf O Hf O O Hf O Hf O Hf Hf O Hf O O Mg B O O O B Mg O O Mg Mg O Mg O O O Mg", "tags": "11100011011101111000110011011101001011001111000111100000000100000100000112211211111112122112122122112222121111211122211212222222211211212212112211111111111111111", "positions_angstrom": [[6.649, 4.14, 12.04], [4.023, 1.976, 12.17], [6.329, 3.043, 15.284], [8.991, 2.382, 6.338], [5.299, 9.043, 7.237], [9.316, 6.219, 5.252], [7.915, 4.438, 17.012], [6.847, 2.625, 11.521], [4.609, 7.704, 7.82], [1.767, 7.137, 12.44], [7.636, 2.988, 16.223], [1.894, 10.266, 10.14], [9.418, 9.768, 7.599], [8.273, 2.033, 12.083], [7.055, 5.565, 9.823], [2.956, 6.743, 11.38], [4.27, 5.246, 9.612], [3.86, 3.095, 8.125], [1.38, 1.75, 6.697], [6.755, 5.609, 5.244], [2.266, 7.041, 13.938], [4.578, 7.763, 9.456], [10.026, 8.776, 5.251], [5.055, 3.831, 5.985], [8.892, 2.692, 15.191], [6.873, 2.596, 9.904], [8.08, 2.36, 7.692], [4.334, 6.566, 10.522], [9.608, 5.851, 13.171], [8.25, 6.145, 12.262], [10.437, 7.407, 7.449], [3.987, 3.394, 12.994], [5.292, 5.45, 5.918], [2.692, 6.386, 6.269], [2.714, 0.966, 9.438], [8.342, 5.941, 8.878], [5.606, 6.578, 11.665], [9.605, 5.499, 9.687], [0.071, 2.704, 6.61], [8.96, 0.892, 5.633], [1.98, 4.124, 9.674], [8.82, 0.61, 11.5], [0.502, 6.054, 12.193], [0.695, 9.597, 10.92], [9.948, 10.167, 6.101], [8.339, 5.241, 7.437], [8.464, 3.611, 5.419], [7.577, 1.493, 8.948], [10.39, 0.286, 11.715], [1.216, 8.599, 12.075], [5.633, 1.692, 11.988], [4.161, 2.634, 6.603], [5.199, 0.071, 7.752], [8.218, 5.172, 5.818], [0.951, 0.298, 6.098], [2.693, 2.35, 5.931], [10.4, 7.28, 5.819], [2.547, 5.174, 7.362], [3.906, 0.121, 8.73], [10.306, 8.726, 9.872], [8.208, 7.57, 8.718], [5.4, 6.366, 7.285], [3.919, 6.022, 5.235], [6.625, 0.3, 8.459], [1.715, 1.569, 8.26], [3.285, 1.866, 10.7], [4.995, 1.237, 6.626], [9.597, 8.398, 8.449], [3.162, 4.442, 8.69], [3.12, 7.67, 7.163], [1.366, 6.71, 5.417], [6.974, 5.594, 11.417], [5.12, 4.66, 17.024], [1.669, 9.683, 22.761], [1.67, 6.185, 22.765], [0.622, 2.688, 14.706], [4.002, 4.34, 18.642], [1.668, 2.683, 22.762], [3.688, 0.222, 15.012], [10.49, 6.262, 19.102], [4.173, 0.886, 18.566], [3.454, 2.323, 15.461], [1.83, 10.351, 15.542], [5.304, 6.199, 19.145], [2.721, 9.848, 18.557], [4.074, 4.436, 20.752], [4.361, 8.781, 14.559], [9.324, 4.441, 20.751], [2.82, 7.934, 22.337], [5.211, 9.647, 19.103], [10.468, 9.65, 19.106], [9.328, 7.933, 20.752], [2.844, 4.927, 15.733], [2.816, 0.934, 22.334], [6.595, 0.936, 20.948], [3.593, 7.114, 15.392], [0.234, 9.683, 21.232], [5.485, 6.185, 21.236], [3.77, 7.846, 18.643], [8.981, 7.99, 18.629], [9.321, 0.94, 20.749], [1.349, 4.436, 20.947], [9.36, 9.687, 22.7], [9.358, 2.688, 22.702], [7.794, 1.873, 17.39], [9.362, 6.185, 22.708], [9.692, 4.258, 13.541], [7.365, 8.549, 14.082], [1.135, 9.564, 17.35], [9.432, 4.578, 18.569], [6.599, 4.437, 20.946], [2.78, 2.774, 18.045], [10.071, 2.718, 19.095], [5.002, 7.632, 17.064], [4.07, 0.935, 20.752], [6.921, 6.185, 22.765], [4.111, 9.686, 22.709], [4.867, 0.278, 16.752], [4.607, 3.962, 14.841], [8.066, 0.936, 22.334], [10.432, 0.703, 17.017], [4.111, 6.183, 22.705], [8.07, 7.934, 22.336], [1.354, 7.935, 20.946], [2.817, 4.433, 22.336], [6.918, 2.687, 22.763], [6.601, 7.934, 20.948], [5.481, 2.686, 21.235], [6.92, 9.684, 22.762], [9.154, 0.906, 18.554], [7.592, 7.757, 16.936], [5.482, 9.684, 21.237], [7.952, 9.756, 18.502], [7.997, 6.143, 18.877], [0.231, 2.686, 21.233], [9.195, 9.935, 14.424], [8.068, 4.436, 22.335], [1.345, 0.934, 20.945], [1.837, 3.326, 16.293], [0.233, 6.186, 21.236], [5.164, 2.615, 19.128], [6.522, 6.093, 17.501], [4.076, 7.941, 20.755], [4.108, 2.685, 22.704], [0.641, 5.015, 10.478], [9.892, 3.291, 14.469], [10.268, 8.047, 17.035], [2.813, 6.015, 18.634], [3.531, 0.773, 13.136], [8.183, 9.516, 13.584], [1.163, 6.348, 17.504], [9.702, 6.749, 14.433], [5.093, 6.019, 14.562], [5.787, 7.645, 13.539], [8.885, 8.116, 15.432], [0.392, 4.547, 17.117], [6.293, 9.367, 17.394], [8.644, 0.703, 9.893], [7.994, 9.948, 12.277], [2.387, 7.849, 16.944], [10.467, 0.765, 15.033]]}, "structure_after_r2SCAN": {"cell_angstrom": [10.5, 10.5, 28.0], "elements": "O Si O Si O O O Si Si Si Si O O O O O O O Si O O O O O O O O Si Si O O O Si Si Si Si O O O O O Si O Si Si O O Si O O O Si Si Si O O Si O O O O O O O O O O Si Si O O Si O O O O Hf O Hf O Hf O O O O O O O Hf O O O O Hf O Hf Hf Hf Hf Hf O O O O O O O O Hf Hf O O O O O O O O Hf Hf O O Hf O Hf O O Hf O Hf O Hf O O Hf O Hf O Hf Hf O Hf O O Mg B O O O B Mg O O Mg Mg O Mg O O O Mg", "tags": "11100011011101111000110011011101001011001111000111100000000100000100000112211211111112122112122122112222121111211122211212222222211211212212112211111111111111111", "positions_angstrom": [[6.572, 4.119, 11.985], [3.905, 1.934, 12.084], [5.931, 2.866, 15.06], [8.991, 2.382, 6.338], [5.299, 9.043, 7.237], [9.316, 6.219, 5.252], [7.476, 4.298, 16.779], [6.753, 2.589, 11.509], [4.609, 7.704, 7.82], [1.612, 7.08, 12.301], [7.26, 2.862, 15.961], [1.841, 10.27, 10.146], [9.418, 9.768, 7.599], [8.152, 1.941, 12.085], [6.998, 5.571, 9.756], [2.844, 6.749, 11.278], [4.268, 5.236, 9.593], [3.86, 3.095, 8.125], [1.38, 1.75, 6.697], [6.755, 5.609, 5.244], [2.029, 6.832, 13.795], [4.539, 7.769, 9.45], [10.026, 8.776, 5.251], [5.055, 3.831, 5.985], [8.49, 2.715, 14.895], [6.822, 2.564, 9.896], [8.08, 2.36, 7.692], [4.246, 6.56, 10.48], [9.471, 5.797, 13.03], [8.129, 6.161, 12.158], [10.437, 7.407, 7.449], [3.752, 3.351, 12.867], [5.292, 5.45, 5.918], [2.692, 6.386, 6.269], [2.686, 0.933, 9.41], [8.342, 5.941, 8.878], [5.481, 6.514, 11.631], [9.562, 5.432, 9.694], [0.071, 2.704, 6.61], [8.96, 0.892, 5.633], [1.983, 4.114, 9.669], [8.728, 0.554, 11.445], [0.344, 6.037, 12.042], [0.641, 9.605, 10.926], [9.948, 10.167, 6.101], [8.339, 5.241, 7.437], [8.464, 3.611, 5.419], [7.565, 1.499, 8.933], [10.294, 0.25, 11.752], [1.151, 8.595, 12.074], [5.52, 1.682, 11.97], [4.161, 2.634, 6.603], [5.199, 0.071, 7.752], [8.218, 5.172, 5.818], [0.951, 0.298, 6.098], [2.693, 2.35, 5.931], [10.4, 7.28, 5.819], [2.547, 5.174, 7.362], [3.906, 0.121, 8.73], [10.269, 8.729, 9.88], [8.208, 7.57, 8.718], [5.4, 6.366, 7.285], [3.919, 6.022, 5.235], [6.625, 0.3, 8.459], [1.715, 1.569, 8.26], [3.227, 1.882, 10.612], [4.995, 1.237, 6.626], [9.597, 8.398, 8.449], [3.162, 4.442, 8.69], [3.12, 7.67, 7.163], [1.366, 6.71, 5.417], [6.869, 5.57, 11.341], [4.709, 4.439, 16.861], [1.13, 9.505, 22.534], [1.132, 6.008, 22.538], [0.246, 2.497, 14.485], [3.506, 4.194, 18.429], [1.129, 2.505, 22.534], [3.328, 0.092, 14.831], [10.0, 6.09, 18.861], [3.666, 0.746, 18.359], [3.047, 2.198, 15.284], [1.466, 10.198, 15.331], [4.81, 6.008, 18.924], [2.229, 9.694, 18.343], [3.536, 4.258, 20.525], [4.016, 8.645, 14.429], [8.785, 4.263, 20.524], [2.281, 7.756, 22.11], [4.704, 9.476, 18.893], [9.987, 9.483, 18.868], [8.789, 7.755, 20.525], [2.432, 4.789, 15.634], [2.278, 0.756, 22.107], [6.056, 0.758, 20.721], [3.249, 6.981, 15.288], [-0.305, 9.506, 21.005], [4.946, 6.007, 21.009], [3.279, 7.708, 18.453], [8.507, 7.825, 18.391], [8.782, 0.762, 20.522], [0.81, 4.258, 20.72], [8.822, 9.51, 22.473], [8.82, 2.51, 22.474], [7.42, 1.719, 17.092], [8.823, 6.007, 22.48], [9.542, 4.181, 13.278], [7.067, 8.407, 13.808], [0.678, 9.399, 17.115], [8.959, 4.408, 18.334], [6.06, 4.259, 20.719], [2.293, 2.584, 17.843], [9.585, 2.545, 18.874], [4.572, 7.508, 16.925], [3.532, 0.757, 20.524], [6.383, 6.007, 22.538], [3.573, 9.508, 22.482], [4.435, 0.149, 16.572], [4.236, 3.833, 14.752], [7.527, 0.758, 22.106], [10.007, 0.543, 16.764], [3.573, 6.005, 22.478], [7.532, 7.756, 22.109], [0.815, 7.757, 20.718], [2.278, 4.255, 22.108], [6.379, 2.509, 22.536], [6.063, 7.756, 20.72], [4.942, 2.508, 21.008], [6.381, 9.506, 22.535], [8.714, 0.737, 18.299], [7.148, 7.584, 16.684], [4.943, 9.506, 21.009], [7.484, 9.599, 18.256], [7.511, 5.984, 18.656], [-0.307, 2.508, 21.005], [8.892, 9.753, 14.255], [7.53, 4.258, 22.108], [0.807, 0.757, 20.718], [1.403, 3.171, 16.087], [-0.305, 6.008, 21.009], [4.659, 2.449, 18.917], [6.064, 5.931, 17.28], [3.538, 7.763, 20.527], [3.569, 2.507, 22.477], [0.539, 4.799, 10.478], [9.567, 3.19, 14.212], [9.826, 7.88, 16.828], [2.322, 5.859, 18.418], [3.375, 0.691, 12.974], [7.921, 9.365, 13.361], [0.687, 6.173, 17.244], [9.547, 6.61, 14.354], [4.812, 5.895, 14.559], [5.445, 7.52, 13.464], [8.505, 7.936, 15.22], [-0.071, 4.351, 16.896], [5.823, 9.219, 17.198], [8.68, 0.75, 9.846], [7.845, 9.842, 12.059], [1.944, 7.692, 16.742], [10.184, 0.573, 14.761]]}, "run_times": ["melt and quench of 2 cells with the learned potential PET-MAD, 64 runs (161 atoms): 2,740 to 5,607 s each on 4 vCPUs (AMD EPYC, Intel Xeon).", "r²SCAN relaxation, 128 runs (161 atoms): 110 to 922 s each on 16 vCPUs (AMD EPYC, Intel Xeon).", "HSE06 single point, 4 runs (161 atoms): 529 to 701 s each on 16 vCPUs (AMD EPYC, Intel Xeon)."]}